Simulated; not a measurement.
{"fragment": "chd", "formula": "C6H8", "abbreviations": {"chd": "1,3-cyclohexadiene, C6H8"}, "face": "RuAl(110)", "about": "Part of a network of reactions for the thermal atomic layer deposition of RuAl on itself. The slab was cut from the crystal at rev-vdW-DF2's lattice (a = 2.993 Å), and is 6.3 Å thick, with its lowest 50% of atoms held and Al and Ru outermost. In rev-vdW-DF2 its surface energy is 42% above that of the lowest face that was tried, (100), at chemical potentials midway between those of the film's equilibria with its two neighbouring solids. In rev-vdW-DF2's tests of this slab with Cl, CO and an adatom, a finer k-mesh than the energies' moved an energy of adsorption by up to 0.007 eV (0.4%), a wider cell (where the site was the same) by 0.01 eV (0.6%), and more held layers by 0.05 eV (2.7%), where the percentages are of those energies' mean size. The clean slab has no moment in rev-vdW-DF2, but r²SCAN+rVV10 has a magnetic state that is 1 meV an atom lower, which isn't used.", "method": "Plane-wave PAW DFT. rev-vdW-DF2 made the structures and vibrations, from starts that learned potentials proposed, and r²SCAN+rVV10, optB88-vdW and RPBE are single points on those structures. optB88-vdW is close kin to rev-vdW-DF2, so their agreement shows little, and RPBE has no dispersion, so it binds large fragments too weakly. A star marks what is adsorbed. Each fragment is alone in its cell on a clean face, where a film that grows is crowded and rough. Energies are electronic, with no zero-point energy unless they say so. The slab is Al32Ru32, with its lowest 32 atoms held, in a cell of 1.01 nm² by 22.5 Å, with a dipole correction. Its k-mesh is 2×2 shifted for structures and 3×3 for energies, which are extrapolated from a Gaussian smearing of 0.2 eV. Each energy had a search for lower electronic states. rev-vdW-DF2's also tested for a magnet, and the other methods have spin only where it found one. Free molecules and solids were relaxed in rev-vdW-DF2 too, in cells and meshes of their own, and each method has one cutoff for them and the slab. Atoms count as bonded within 1.22 times the sum of their covalent radii plus 0.1 Å, and hollows of different stacking aren't told apart. Wavenumbers are with the slab held still, so by the reduced mass the stretch of a bond to one of its atoms is too low, by up to about half where that atom is much the lighter.", "search": "The learned potential PET-MAD relaxed 112 starts, which were made by docking it at random sites. It then tried 96 changes to the lowest. Another learned potential relaxed 144 more starts. DFT relaxed 5 of the proposed structures.", "known_errors": ["Against 9 binding energies of H, O and small molecules on Ru, Rh and Ir, derived from measurements, the mean absolute error was 0.33 eV (29% of the mean size) in rev-vdW-DF2, 0.49 (43%) in r²SCAN+rVV10, 0.33 (29%) in optB88-vdW and 0.29 (25%) in RPBE. In rev-vdW-DF2, all of them were too strong. RPBE's error is mostly that of NH₃ and two alkanes, which it binds too weakly or not at all. In rev-vdW-DF2, 7 differences between them of over 0.2 eV (0.61 on average) were 25% off, and 100% had the right sign. So rev-vdW-DF2 missed our pass mark (0.2 eV and 25%, with differences under 50% off and 85% right in sign). Trends between faces are barely tested. No measured case had a halogen, a precursor or a large ligand, or was on Mo or a compound.", "A random 75 early fragments were searched again, about three times as hard and from another seed. In rev-vdW-DF2 that found a state over 0.1 eV lower (3% of a mean formation energy) in 6 of them, by at most 0.8 eV. The larger ones among them had had about 50 to 65 starts on PET-MAD, where later ones have 112."], "first_starts_that_became_something_else_on_PET-MAD": {"cyclo[CCHCH2CH2CHCH]* + H*": 6, "cyclo[CCH2CH2CHCHCH]* + H*": 3, "cyclo[CCCHCH2CH2CH]* + 2 H*": 1, "cyclo[CH(C)CH2CH2CHCH]* + H*": 1, "others": 4}, "adsorption_energy_eV": {"reaction": "chd(g) → chd*", "rev-vdW-DF2": -2.12, "r²SCAN+rVV10": -2.31, "optB88-vdW": -2.0, "RPBE": -0.72, "range": "1.59 eV, 89% of their mean size (0.31 eV without RPBE)", "signs": "agree"}, "formation_energy_eV": {"reaction": "6 CH4(g) → chd* + 8 H2(g)", "rev-vdW-DF2": 4.43, "r²SCAN+rVV10": 5.09, "optB88-vdW": 4.5, "RPBE": 6.54, "range": "2.11 eV, 41% of their mean size (0.66 eV without RPBE)", "signs": "agree"}, "desorption": {"about": "Whole, by detailed balance with an ideal gas, assuming that every collision sticks with no barrier, on 15 sites a nm². It may react sooner. The adsorbate's atoms vibrate harmonically on a rigid slab, with imaginary modes and those under 50 cm⁻¹ raised to that, which understates the entropy of what is loosely bound.", "°C": [200, 300, 400], "rev-vdW-DF2_zero_point_change_on_adsorbing_eV": 0.0, "free_energy_of_adsorption_at_10_Pa_eV": {"rev-vdW-DF2": [-0.78, -0.51, -0.23], "r²SCAN+rVV10": [-0.97, -0.69, -0.42], "optB88-vdW": [-0.66, -0.39, -0.11], "RPBE": [0.62, 0.9, 1.17]}, "log10_rate_constant_per_s": {"rev-vdW-DF2": [-4.4, -0.5, 2.1], "r²SCAN+rVV10": [-6.4, -2.2, 0.7], "optB88-vdW": [-3.1, 0.5, 3.0], "RPBE": [10.6, 11.8, 12.7], "range": [17.0, 14.0, 12.0], "range_without_RPBE": [3.3, 2.7, 2.3]}}, "in_rev-vdW-DF2": {"bonded": "C to 1 Ru (×4)", "bonds_to_the_slab_Å": {"C1–Ru(s)": [2.25], "C3–Ru(s)": [2.28], "C5–Ru(s)": [2.23], "C13–Ru(s)": [2.27]}, "own_bonds_Å": {"C1–C3": 1.47, "C3–C5": 1.43, "C5–C7": 1.52, "C7–C10": 1.54, "C1–C13": 1.42, "C10–C13": 1.52}, "bader_charge_e": -0.45, "bader_charges_e": {"C1": -0.13, "C3": -0.17, "C5": -0.12, "C7": 0.04, "C10": 0.01, "C13": -0.13}, "work_function_eV": {"clean": 4.91, "with_it": 4.23}, "d_band_centre_of_the_bonded_atoms_when_clean_eV": -0.83, "largest_move_of_a_slab_atom_Å": 0.2, "wavenumbers_cm-1": "56 86 100 177 201 306 319 404 505 511 538 729 778 798 818 851 869 884 937 974 994 1066 1119 1151 1157 1210 1256 1302 1314 1358 1393 1406 1431 1442 2663 2883 2924 2929 3010 3029 3037 3050", "poses_and_their_eV_above_it_on_the_structures_mesh": [["C to 1 Ru (×4)", 0.0], ["C to 1 Ru (×3); C to 2 Ru; H to 1 Ru", 0.01], ["C to 1 Ru (×5); H to 1 Ru", 0.12], ["C to 1 Al and 1 Ru (×2); C to 1 Ru (×2)", 0.23]], "structure_Å": "C1 0.00 0.00 2.20; H2 -1.04 0.07 2.53; C3 0.75 1.27 2.15; H4 0.17 2.17 2.40; C5 2.16 1.28 2.35; H6 2.58 2.23 2.69; C7 2.79 0.08 3.03; H8 3.87 0.02 2.80; H9 2.73 0.28 4.11; C10 2.13 -1.29 2.76; H11 2.76 -1.89 2.05; H12 2.19 -1.89 3.69; C13 0.67 -1.25 2.33; H14 0.07 -2.07 2.71; Ru(s) 0.05 -0.94 0.17; Ru(s) 1.83 1.52 0.16"}, "run_times": ["a search for a fragment's poses with the learned potential PET-MAD (78 atoms): 454 s on 16 vCPUs (AMD EPYC).", "relaxations with a learned potential, and not DFT (78 atoms): 21 s on one shared H100.", "rev-vdW-DF2 relaxation of a slab, 6 runs (64 to 78 atoms): 22 to 165 s each on 16 vCPUs (AMD EPYC, Intel Xeon).", "rev-vdW-DF2 single point on a slab, with a search for lower electronic states, 4 runs (64 to 78 atoms): 40 to 566 s each on 16 vCPUs (AMD EPYC, Intel Xeon).", "r²SCAN+rVV10 single point on a slab, with a search for lower electronic states, 2 runs (64 to 78 atoms): 60 to 239 s each on 16 vCPUs (AMD EPYC, Intel Xeon).", "optB88-vdW single point on a slab, with a search for lower electronic states, 2 runs (64 to 78 atoms): 61 to 115 s each on 16 vCPUs (Intel Xeon).", "RPBE single point on a slab, with a search for lower electronic states, 2 runs (64 to 78 atoms): 22 to 26 s each on 16 vCPUs (AMD EPYC, Intel Xeon).", "rev-vdW-DF2 force constants of an adsorbate by finite differences in the DFT code, 3 runs (78 atoms): 289 to 908 s each on 16 vCPUs (AMD EPYC, Intel Xeon)."]}